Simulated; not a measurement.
{"formula": "Hf3PdPt12", "space_group": "P4/mmm", "property": "relaxed structure and formation energy", "method": {"name": "r²SCAN", "program": "our DFT code", "known_error": "On alloys and other crystals with few anions or none in our tests, it missed measured formation enthalpies by 0.05 eV per atom and volumes by 1.5% on average. Its competing phases and elements may have used any of our builds. Put on one zero, their energies agreed within 0.13 meV per atom in nine of ten, but about one magnetic run in fifty ended in another state."}, "notes": ["A learned potential took the relaxation's first steps, and DFT finished it. No distortion of lower symmetry was looked for, except any that an order of spins or orbitals brings, so the crystal may be unstable against one.", "The values with spin–orbit coupling rest on a further run, with no atom moved. All the others leave it out. In our tests on six compounds, our DFT code and VASP differed by 0.01 eV per atom on average in the coupling's effect on the formation energy.", "The hull is built from a list of measured and predicted phases of these elements, in the same method. Most of those were relaxed by a learned potential and then loosely by DFT, which in a few left the potential's cell as it was.", "In our tests the cohesive energies of 22 transition metals missed by 0.4 eV per atom on average, and a compound carries its elements' errors in proportion.", "The states at the Fermi level are averaged over about 0.1 eV.", "A label such as Hf1 counts that element's sites, in the structure's order.", "The formation energy is relative to hcp Hf, fcc Pd (ferromagnetic in r²SCAN, unlike the real metal; the moments lower that metal by about 10 meV per Pd atom) and fcc Pt.", "Our list of phases has no other structure of this formula, so none was compared."], "structure": {"cell": {"a": 3.984, "c": 15.996}, "sites": [["Hf", "1a", 0, 0, 0], ["Hf", "2g", 0, 0, 0.2554], ["Pd", "1b", 0, 0, 0.5], ["Pt", "1c", 0.5, 0.5, 0], ["Pt", "1d", 0.5, 0.5, 0.5], ["Pt", "2h", 0.5, 0.5, 0.2495], ["Pt", "4i", 0, 0.5, 0.1251], ["Pt", "4i", 0, 0.5, 0.3744]], "relaxed_in": "r²SCAN", "before_relaxation": {"source": "a guess, made by putting other elements into another crystal's structure, and relaxing or resizing it with learned potentials", "space_group": "P4/mmm", "cell": {"a": 3.996, "c": 15.902}, "sites": [["Hf", "1a", 0, 0, 0], ["Hf", "2g", 0, 0, 0.2555], ["Pd", "1b", 0, 0, 0.5], ["Pt", "1c", 0.5, 0.5, 0], ["Pt", "1d", 0.5, 0.5, 0.5], ["Pt", "2h", 0.5, 0.5, 0.25], ["Pt", "4i", 0, 0.5, 0.1251], ["Pt", "4i", 0, 0.5, 0.3747]]}}, "values": {"formation_energy_eV_per_atom": -0.878, "energy_above_hull_meV_per_atom": 3, "cohesive_energy_eV_per_atom": 6.59, "band_gap_eV": 0.0, "states_at_fermi_level_per_eV_per_atom": 0.63, "unenhanced_sommerfeld_coefficient_mJ_per_K2_per_mol_of_atoms": 1.49, "density_g_per_cm3": 19.5, "volume_Å3_per_atom": 15.87, "magnetic_order": "none", "formation_energy_with_spin_orbit_eV_per_atom": -0.854, "band_gap_with_spin_orbit_eV": 0.0, "states_at_fermi_level_with_spin_orbit_per_eV_per_atom": 0.63, "dimensions_of_bonding": 3, "is_polar": false, "nearest_neighbours_Å": {"Hf–Pt": 2.76, "Pd–Pt": 2.82, "Pt–Pt": 2.82}, "neighbours": {"Hf1 and Hf2": "12 Pt at 2.76 to 2.88 Å [cuboctahedron]", "Pd": "12 Pt (4 at 2.82 and 8 at 2.83 Å) [cuboctahedron]", "Pt1 and Pt3": "4 Hf at 2.82 Å and 8 Pt at 2.82 Å [cuboctahedron]", "Pt2": "4 Pd at 2.82 Å and 8 Pt at 2.83 Å [cuboctahedron]", "Pt4": "8 Pt at 2.82 Å and 4 Hf (2 at 2.82 and 2 at 2.88 Å) [cuboctahedron]", "Pt5": "2 Hf at 2.76 Å, 8 Pt (6 at 2.82 and 2 at 2.83 Å) and 2 Pd at 2.83 Å [cuboctahedron]"}, "shortest_distances_of_other_pairs_Å": {"Hf–Pd": 3.91, "Hf–Hf": 3.98, "Pd–Pd": 3.98}, "lowest_mixture_of_other_formulas": [{"formula": "HfPt3", "space_group": "P6_3/mmc", "share_of_atoms": 0.5, "formation_energy_eV_per_atom": -1.15, "structure_is_from": "the Materials Project"}, {"formula": "HfPdPt6", "space_group": "P4/mmm", "share_of_atoms": 0.5, "formation_energy_eV_per_atom": -0.613, "structure_is_from": "Alexandria"}], "energy_above_that_mixture_meV_per_atom": 3}, "notes_on_the_results": {"notes": ["The relaxed crystal is itself among the listed phases, one built by analogy with a form of Hf₃Pt₁₂Cu.", "No lower state came from starting with parallel or opposed spins."]}, "run_times": {"relaxation_and_ground_state": ["The learned potential PET-MAD, first guess at the structure, which DFT may not use (16 atoms): 13 s on 4 vCPUs (AMD EPYC).", "Our DFT code, r²SCAN single point, 4 runs (16 atoms): from 24 s (196 k-points, light settings) to 37 s (243 k-points, light settings) on 4 vCPUs (Intel Xeon), summing to 1.9 min.", "Our DFT code, r²SCAN single point, 9 runs: from 10 s (16 atoms, 243 k-points, spin-polarised, light settings) to 62 s (32 atoms, 100 k-points, spin-polarised, light settings) on 16 vCPUs (Intel Xeon), summing to 5.1 min.", "Our DFT code, r²SCAN relaxation (16 atoms, 196 k-points, 5 steps): 13 s on 16 vCPUs (AMD EPYC).", "Our DFT code, r²SCAN single point with band energies (16 atoms, 196 k-points, bands at 111 k-points): 29 s on 16 vCPUs (Intel Xeon).", "Our DFT code, r²SCAN single point with density of states (16 atoms, 98 k-points, 784-point k-mesh for the density of states): 13 s on 16 vCPUs (AMD EPYC).", "Our DFT code, r²SCAN+SOC single point with density of states (16 atoms, 98 k-points, 784-point k-mesh for the density of states): 69 s on 16 vCPUs (Intel Xeon).", "Together these used 2.1 vCPU-hours."]}}